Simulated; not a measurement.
{"title": "The residual resistivity of RhAl (CsCl type) with Al on sites of Rh, 6.1 for each 100 of all its sites, which is 12% of its Rh sites", "composition, at.%": {"Rh": 43.9, "Al": 56.1}, "the perfect crystal": "RhAl (CsCl type), Pm-3m (221)", "series": ["The residual resistivity of RhAl (CsCl type) with Al on sites of Rh", "The residual resistivity of RhAl (CsCl type) with defects, about 6 for each 100 of all the crystal's sites", "The residual resistivity of aluminides with Al on sites of the other element, about 6 for each 100 of all the crystal's sites"], "method": "The Kubo–Greenwood formula, summed by our own script on the levels and velocities of plane-wave PAW DFT in VASP 6.6.1, in r²SCAN, PBEsol and LDA, all on structures that PBEsol relaxed at 400 eV on 2×2×2 k-points. Each method has one self-consistent run on each cell, on 8 other inequivalent k-points, at 400 eV, with a Gaussian smearing of 0.1 eV and the PBE PAW datasets Al and Rh. The runs have no spin, and no moments were tried. A periodic cell conducts perfectly by itself, so each one's conductivity, as a mean over directions, was summed with an added scattering rate η of 0.1 to 0.5 eV (a Lorentzian's half width), and fitted to 1/(ρ + aη) + cη. The result is the cells' mean ρ, and the extrapolation is our own. The atoms are at rest, so it leaves out phonons, as well as grain boundaries, surfaces, spin–orbit coupling and localisation beyond the cell.", "structures found by": "Three supercells of different shapes each had 106 Rh and 106 Al sites. In each, 13 random Rh atoms were replaced by Al. Each cell was shaken and relaxed on the learned potential PET-MAD, and PBEsol then relaxed its atoms and its cell. The disorder is frozen in, and wasn't annealed. We didn't calculate whether the crystal would hold so much, or would hold it in this form, so a real film may instead have other defects, clusters or a second phase.", "our tests": "We compared about 680 of our results with about 3 defects for each 100 sites, in PBEsol, with the dilute limit by another method and program, which they needn't match exactly. In hosts with ample carriers, about 530 defects with no spin gave a median of 0.99 times that limit, with four fifths between 0.78 and 1.22 times, and all between 0.3 and 2.5. Another 70 weak scatterers, whose limit is under 5 µΩ·cm, gave 0.8 to 2.3 times, and 34 that were run with spin 0.2 to 1.9. In semimetals and other hosts with few carriers, 46 gave 0.1 to 3.3 times. That leaves out the cases that we call unresolved and ten whose guests lay in another place, and no larger amount was compared. The functionals share these errors, so their spread is no bound on them.", "lab check": "This method narrowly passed its lab check on crystals. r²SCAN (or PBEsol, for three with moments) was off by a factor of 1.32 on average, where our limit for passing is 1.35, against the measured residual resistivities of 21 crystals with 2 to 26% of vacancies or solutes. It gave 0.6 to 1.3 times the measured value, but 3.5 times for one nitride whose perfect crystal is unstable. It put in the right order all ten pairs that differ only in amount, and whose measured values differ by over 20%. None had interstitials or exchanged atoms, and none was of NiAl, TiN, Ru, Mo, Rh or Ir.", "results": {"r²SCAN": {"the residual resistivity, in µΩ·cm": 95.9, "the same from each cell alone, µΩ·cm": [94.7, 101, 91.5], "the same from η of 0.2 to 0.6 eV, µΩ·cm": 101, "the same for the perfect crystal, which should give zero, µΩ·cm": 0.7, "states at the Fermi level, per eV and atom": 0.36, "the perfect crystal's states there": 0.23}, "PBEsol": {"the residual resistivity, in µΩ·cm": 95.6, "the same from each cell alone, µΩ·cm": [96.1, 97.9, 92.7], "the same from η of 0.2 to 0.6 eV, µΩ·cm": 99.6, "the same for the perfect crystal, which should give zero, µΩ·cm": 0.7, "states at the Fermi level, per eV and atom": 0.39, "the perfect crystal's states there": 0.25}, "LDA": {"the residual resistivity, in µΩ·cm": 95.0, "the same from each cell alone, µΩ·cm": [95.4, 96.2, 93.3], "the same from η of 0.2 to 0.6 eV, µΩ·cm": 98.6, "the same for the perfect crystal, which should give zero, µΩ·cm": 0.7, "states at the Fermi level, per eV and atom": 0.39, "the perfect crystal's states there": 0.25}}, "the methods' range, as % of their mean": 1, "the resistivity over the number of defects for each 100 of all the sites, µΩ·cm": {"r²SCAN": 16, "PBEsol": 16, "LDA": 15}, "each element's rough share of the states at the Fermi level within the atoms' spheres, in r²SCAN, %": {"Rh": 94, "Al": 6}, "the relaxed cells, in PBEsol": {"density, g/cm³": 7.46, "the perfect crystal's density, g/cm³": 8.22, "swelling over the perfect crystal with as many sites, % by volume (unsure by 0.5 points or more)": 2.3, "the largest principal strain of any cell against the perfect crystal, at equal volumes, % (unsure by up to 2 points)": 0.4, "rms move of the atoms from their sites, Å": 0.07, "shortest and typical distance from an atom of the first element to the nearest of the second, Å": {"Rh–Rh": [2.93, 2.97], "Rh–Al": [2.47, 2.54], "Al–Al": [2.6, 2.68]}}, "the first cell": {"vectors, Å": [[-0.003, -11.97, 5.987], [3.003, -5.982, -11.97], [14.998, 2.993, 2.987]], "atoms, Å": [["Al", 4.5, -10.46, -7.46], ["Al", 4.45, -16.52, -4.45], ["Al", 4.47, -13.42, -4.45], ["Al", 4.45, -13.4, -1.55], ["Al", 4.49, -10.45, -4.48], ["Al", 4.57, -10.55, -1.56], ["Al", 4.51, -10.57, 1.52], ["Al", 4.53, -10.57, 4.47], ["Al", 4.41, -7.55, -7.55], ["Al", 4.41, -7.53, -4.43], ["Al", 4.61, -7.46, -1.59], ["Al", 3.02, -9.01, -0.05], ["Al", 4.45, -7.42, 1.54], ["Al", 4.5, -7.39, 4.54], ["Al", 4.42, -4.49, -7.56], ["Al", 4.41, -4.53, -4.41], ["Al", 4.6, -4.4, -1.58], ["Al", 3.03, -5.88, -0.12], ["Al", 4.54, -4.45, 1.57], ["Al", 7.51, -10.47, -7.45], ["Al", 4.44, -13.4, 1.56], ["Al", 4.5, -1.52, -1.49], ["Al", 4.48, -1.51, 1.49], ["Al", 7.54, -16.5, -4.43], ["Al", 5.97, -15.03, -6.02], ["Al", 7.49, -13.48, -4.49], ["Al", 7.52, -13.47, -1.52], ["Al", 7.45, -10.41, -4.55], ["Al", 7.44, -10.41, -1.45], ["Al", 7.5, -10.48, 1.38], ["Al", 7.46, -10.45, 4.61], ["Al", 7.58, -7.53, -7.53], ["Al", 7.59, -7.51, -4.44], ["Al", 7.5, -7.48, -1.5], ["Al", 7.54, -7.43, 1.43], ["Al", 6.02, -8.96, 3.0], ["Al", 7.53, -7.43, 4.55], ["Al", 10.54, -13.52, -4.53], ["Al", 7.58, -4.47, -7.53], ["Al", 5.96, -6.06, -6.02], ["Al", 7.54, -4.55, -4.53], ["Al", 7.44, -4.56, -1.45], ["Al", 7.51, -4.5, 1.49], ["Al", 7.49, -4.49, 4.49], ["Al", 5.94, -2.98, -5.96], ["Al", 7.56, -13.4, 1.47], ["Al", 7.41, -1.52, -1.44], ["Al", 7.52, -1.51, 1.48], ["Al", 10.52, -7.48, -7.48], ["Al", 10.51, -4.48, -10.47], ["Al", 10.55, -13.54, -1.49], ["Al", 10.57, -10.41, -4.54], ["Al", 9.05, -11.91, -3.0], ["Al", 10.57, -10.41, -1.46], ["Al", 10.52, -10.41, 1.44], ["Al", 9.02, -11.91, 3.07], ["Al", 10.58, -10.38, 4.54], ["Al", 10.5, -7.48, -4.48], ["Al", 10.5, -7.48, -1.51], ["Al", 10.49, -7.49, 1.51], ["Al", 10.5, -7.48, 4.47], ["Al", 13.46, -13.39, -4.53], ["Al", 10.51, -4.48, -7.5], ["Al", 10.55, -4.54, -4.56], ["Al", 10.57, -4.55, -1.45], ["Al", 10.48, -4.49, 1.49], ["Al", 10.5, -4.49, 4.49], ["Al", 10.54, -1.49, -4.57], ["Al", 9.03, -3.03, -2.97], ["Al", 10.58, -1.51, -1.42], ["Al", 10.48, -1.5, 1.5], ["Al", 13.51, -7.48, -7.51], ["Al", 10.45, 1.42, 1.45], ["Al", 13.46, -13.41, -1.47], ["Al", 13.51, -10.47, -4.47], ["Al", 13.51, -10.47, -1.52], ["Al", 13.44, -10.53, 1.45], ["Al", 13.42, -10.53, 4.52], ["Al", 13.51, -7.47, -4.49], ["Al", 13.5, -7.47, -1.5], ["Al", 13.48, -7.43, 1.48], ["Al", 13.41, -7.48, 4.5], ["Al", 13.54, -7.48, 7.49], ["Al", 13.47, -4.55, -7.45], ["Al", 13.51, -4.48, -4.48], ["Al", 13.49, -4.48, -1.52], ["Al", 13.51, -4.49, 1.52], ["Al", 13.44, -4.43, 4.41], ["Al", 16.44, -10.42, -4.42], ["Al", 13.5, -1.49, -4.48], ["Al", 13.48, -1.49, -1.54], ["Al", 13.46, -1.53, 1.46], ["Al", 13.43, -1.55, 4.52], ["Al", 13.52, 1.49, 1.42], ["Al", 16.46, -4.48, -7.41], ["Al", 14.96, -14.97, -3.01], ["Al", 16.54, -13.42, -1.48], ["Al", 16.48, -10.47, -1.51], ["Al", 16.54, -10.52, 1.46], ["Al", 1.55, -13.53, 1.53], ["Al", 16.5, -7.47, -4.5], ["Al", 16.48, -7.46, -1.49], ["Al", 1.43, -10.49, -1.56], ["Al", 14.98, -9.01, 3.02], ["Al", 1.53, -10.49, 1.56], ["Al", 1.44, -10.58, 4.48], ["Al", 16.48, -4.48, -4.48], ["Al", 16.5, -4.48, -1.49], ["Al", 1.38, -7.47, -1.53], ["Al", 1.55, -7.41, 1.48], ["Al", 15.0, -5.9, 5.97], ["Al", 4.52, -13.36, -7.45], ["Al", 16.49, -1.49, -4.48], ["Al", 1.5, -4.49, -4.52], ["Al", 1.43, -4.45, -1.6], ["Al", 1.51, -4.51, 1.61], ["Al", 1.52, -1.48, -1.51], ["Al", 14.99, -0.01, 3.05], ["Al", 4.58, -7.43, -10.43], ["Rh", 14.97, -3.06, 5.99], ["Rh", 14.97, 2.91, 3.01], ["Rh", 3.06, -14.94, -6.03], ["Rh", 3.0, -14.94, -3.01], ["Rh", 2.98, -11.94, -5.97], ["Rh", 2.95, -11.95, -3.01], ["Rh", 2.95, -11.92, -0.02], ["Rh", 2.98, -11.98, 3.01], ["Rh", 2.98, -9.0, -9.04], ["Rh", 2.98, -8.97, -5.98], ["Rh", 2.99, -8.99, -2.88], ["Rh", 3.0, -8.97, 3.07], ["Rh", 2.96, -5.99, -8.97], ["Rh", 3.03, -6.0, -5.99], ["Rh", 2.98, -5.99, -2.9], ["Rh", 3.02, -5.96, 3.04], ["Rh", 3.08, -3.0, -5.98], ["Rh", 2.99, -2.99, -2.98], ["Rh", 2.96, -3.09, 0.0], ["Rh", 3.01, 0.04, 0.01], ["Rh", 5.99, -14.97, -3.0], ["Rh", 5.99, -11.95, -5.94], ["Rh", 6.06, -11.97, -3.01], ["Rh", 6.0, -12.04, -0.02], ["Rh", 6.08, -11.96, 2.99], ["Rh", 6.01, -8.97, -8.96], ["Rh", 5.98, -8.85, -6.0], ["Rh", 6.02, -8.97, -3.02], ["Rh", 5.89, -8.96, 0.05], ["Rh", 5.94, -8.97, 5.97], ["Rh", 6.02, -5.99, -8.89], ["Rh", 6.03, -5.99, -3.08], ["Rh", 5.91, -5.97, 0.01], ["Rh", 6.03, -6.03, 3.0], ["Rh", 6.07, -2.99, -3.1], ["Rh", 6.0, -3.01, 0.03], ["Rh", 6.04, -3.0, 3.0], ["Rh", 5.99, -0.03, 0.03], ["Rh", 9.01, -14.93, -3.01], ["Rh", 9.01, -11.94, -5.9], ["Rh", 9.03, -11.95, -0.09], ["Rh", 9.02, -8.97, -5.99], ["Rh", 9.02, -9.04, -2.98], ["Rh", 9.0, -8.95, -0.01], ["Rh", 8.92, -9.04, 3.0], ["Rh", 9.02, -8.97, 5.98], ["Rh", 9.04, -6.01, -8.98], ["Rh", 9.0, -6.01, -6.0], ["Rh", 9.03, -5.91, -2.98], ["Rh", 9.02, -5.99, -0.01], ["Rh", 9.0, -5.98, 2.99], ["Rh", 9.0, -3.0, -5.97], ["Rh", 9.0, -3.02, -0.07], ["Rh", 9.0, -2.99, 2.99], ["Rh", 9.0, -0.02, -0.08], ["Rh", 12.08, -14.98, -3.0], ["Rh", 12.01, -11.94, -5.99], ["Rh", 11.94, -11.96, -3.0], ["Rh", 11.99, -11.96, -0.02], ["Rh", 11.9, -11.96, 2.98], ["Rh", 12.02, -8.96, -6.0], ["Rh", 12.02, -8.96, -3.0], ["Rh", 12.02, -8.94, -0.01], ["Rh", 12.05, -8.98, 2.96], ["Rh", 11.99, -8.95, 6.06], ["Rh", 12.0, -5.99, -8.98], ["Rh", 12.02, -6.01, -5.99], ["Rh", 12.01, -5.99, -3.0], ["Rh", 12.01, -5.99, 0.01], ["Rh", 11.98, -5.99, 2.99], ["Rh", 12.05, -5.96, 6.0], ["Rh", 12.04, -3.01, -5.99], ["Rh", 11.94, -3.0, -3.01], ["Rh", 12.0, -3.02, 0.01], ["Rh", 11.96, -3.0, 2.97], ["Rh", 11.99, -0.02, 0.02], ["Rh", 12.03, 0.04, 2.99], ["Rh", 15.0, -12.02, -2.99], ["Rh", 15.0, -11.96, -0.01], ["Rh", 14.99, -11.91, 2.97], ["Rh", 14.98, -8.98, -5.98], ["Rh", 14.98, -8.95, -2.99], ["Rh", 14.97, -8.99, 0.03], ["Rh", 14.97, -9.0, 5.91], ["Rh", 14.99, -5.99, -5.97], ["Rh", 15.0, -5.97, -3.0], ["Rh", 14.97, -5.98, -0.03], ["Rh", 15.02, -6.0, 3.05], ["Rh", 14.98, -2.97, -6.02], ["Rh", 14.99, -2.98, -2.99], ["Rh", 14.96, -2.99, -0.03], ["Rh", 15.01, -2.91, 2.99], ["Rh", 14.98, -0.02, -0.03]]}, "run_times": ["relaxations with the learned potential PET-MAD, and not DFT, 4 runs (212 atoms): 20 to 36 s each on 4 vCPUs (AMD EPYC, Intel Xeon).", "PBEsol relaxation, in VASP, 4 runs (212 atoms): 643 to 1,415 s each on 32 vCPUs (AMD EPYC, Intel Xeon).", "r²SCAN single point with optical matrix elements, in VASP, 6 runs (212 atoms): 1,139 to 2,876 s each on 32 vCPUs (AMD EPYC, Intel Xeon).", "PBEsol single point with optical matrix elements, in VASP, 6 runs (212 atoms): 793 to 2,081 s each on 32 vCPUs (AMD EPYC, Intel Xeon).", "LDA single point with optical matrix elements, in VASP, 6 runs (212 atoms): 850 to 1,869 s each on 32 vCPUs (AMD EPYC, Intel Xeon)."]}